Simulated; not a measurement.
{"material": "amorphous SiO₂/largely crystalline HfO₂ with an oxide layer of 75% Zr and 25% Na", "family": "dipole layers between amorphous silica and largely crystalline hafnia", "design": {"dopant": "Zr", "codopant": "Na", "share": 25}, "added_cations_1e14_per_cm2": {"Na": 1.81, "Zr": 5.44}, "method": "Learned potentials made this structure. NEP89 quenched the two films, and PET-MAD relaxed them, and then, with every mass set to 25 u, melted the middle of the stack at 5000 K, held it at 3200 K for 4.5 ps, cooled it to 1400 K in 9 ps and then to 100 K, and relaxed it. r²SCAN at 500 eV (PAW, Γ point, dipole correction) then relaxed it for up to 12 steps, towards 0.12 eV/Å. Atoms tagged 0 stayed where the potentials put them, and those tagged 2 moved as one body. The undoped stacks' and crystalline oxides' values were calculated beforehand in the DFT code, with the same PAW files. A threshold shift is the vacuum step of a blank, which is the same stack with a layer of HfO₂, less this stack's.", "check_against_measurements": "This method missed its check: for six elements, differences between mean shifts were 0.32 V off, where 0.25 was allowed and predicting no change gives 0.44. That supports a large change's direction, and not its size. The other quantities are unchecked. No measured shift was compared for Na. No measured shift was compared for Zr.", "limits": "There is no silicon channel, gate metal or fixed charge, and the layer was put at the interface by hand. The potentials have no explicit long-range electrostatics. PET-MAD's energies favour large dipoles more than r²SCAN's do, so it probably exaggerates differences between layers. The slab's free faces can set its gap. The melt's height is fixed by an assumed volume for each oxide, which the added thickness mostly repeats.", "note": "This is one small glass. Its step scatters from glass to glass by 0.6 to 1.2 V, depending on the layer, so only the mean of many is a prediction. A state's shares are as the DFT code divides it among the atoms, and another division would give other shares.", "zero_of_the_shifts": "The blank only adds HfO₂ to HfO₂, which should shift nothing, yet its vacuum step lies 0.26 ± 0.05 V from that of the stack with no layer, for an unknown cause. So the zero of these shifts is unsure by about that much, and those from the blank were mostly more negative than the measured ones.", "threshold_shift_of_all_cells_V": {"mean": -0.462, "standard_error": 0.076, "cells": 128, "mean_from_the_stack_with_no_layer": -0.198}, "r2SCAN": {"vacuum_step_hafnia_less_silica_eV": -0.809, "slab_gap_eV": 4.073, "highest_filled_state_shares": {"O": 0.94, "Si": 0.0, "Hf": 0.03, "Na": 0.0, "Zr": 0.02}, "lowest_empty_state_shares": {"O": 0.41, "Si": 0.01, "Hf": 0.01, "Na": 0.04, "Zr": 0.52}, "threshold_shift_V": -0.619, "largest_force_left_eV_per_angstrom": 0.087, "dopants": {"Na": {"effective_coordination_number": 3.87, "oxygen_bond_angstrom": 2.367, "share_of_its_oxygens_on_Si": 0.22, "share_of_its_oxygens_on_Hf": 0.67}, "Zr": {"effective_coordination_number": 5.18, "oxygen_bond_angstrom": 2.06, "share_of_its_oxygens_on_Si": 0.3, "share_of_its_oxygens_on_Hf": 0.45}}, "Si_O_Si_bridges": 45, "oxygens_on_one_Si": 6, "O_O_bonds": 0}, "structure_from_the_learned_potentials": {"cell_angstrom": [10.5, 10.5, 29.0], "elements": "O Si Si Si O O O Si O O O Si Si O Si O Si Si Si O Si O O Si O O O Si Si O O O O O Si O O Si O O Si O O O O Si O O Si O O O O Si O Si O O O Si Si O O Si O O O O O O O O O O O O O O O Hf O O O Hf O O O Hf O O Hf O Hf O O O O Hf O O O Hf O O Hf O O Hf Hf Hf O O O Hf O Hf O O O O O Hf Hf Hf Hf O O O Hf Hf O O Hf O O O Hf Hf Hf O Hf O O O Na Zr O Na Zr O O O O O O O Zr O Zr O O O O Zr Zr", "tags": "001111000001101110010001101001100011101001111100110101001111100011011110122121111112121212212111211222211221211221212212121221111222122211212221111111111111111111111", "positions_angstrom": [[3.377, 3.662, 5.932], [4.443, 4.417, 6.915], [7.226, 6.652, 9.066], [2.928, 10.395, 11.964], [6.47, 5.227, 13.205], [2.874, 4.67, 12.984], [4.053, 10.207, 8.38], [3.452, 9.07, 7.377], [10.32, 10.194, 5.745], [0.429, 7.787, 7.028], [9.6, 4.135, 7.243], [5.428, 6.188, 14.094], [5.063, 10.483, 9.64], [0.727, 4.237, 5.288], [6.134, 2.389, 11.027], [4.17, 10.207, 10.968], [1.008, 8.01, 11.375], [1.226, 7.245, 8.377], [0.24, 4.218, 8.362], [5.743, 1.767, 12.462], [5.361, 7.169, 6.86], [0.87, 9.965, 8.2], [9.397, 2.346, 5.254], [8.699, 8.415, 12.671], [0.794, 1.31, 9.973], [4.699, 8.564, 6.473], [7.781, 2.677, 10.947], [9.644, 3.925, 5.656], [10.428, 0.563, 8.875], [1.229, 2.943, 14.613], [9.04, 10.407, 9.391], [4.219, 6.012, 6.793], [7.773, 5.666, 7.887], [6.551, 6.678, 5.868], [1.369, 2.296, 11.11], [5.65, 1.486, 9.751], [9.924, 3.868, 9.701], [0.819, 9.331, 6.7], [8.206, 9.595, 11.644], [2.749, 7.837, 8.215], [1.814, 3.294, 6.134], [8.248, 7.85, 9.512], [2.304, 1.408, 12.109], [3.49, 10.223, 13.499], [5.16, 3.668, 10.838], [3.231, 5.984, 12.125], [6.019, 4.172, 6.523], [0.948, 5.666, 8.473], [7.981, 9.38, 10.037], [6.427, 9.621, 9.662], [9.992, 1.498, 7.622], [8.642, 10.344, 16.215], [1.41, 1.772, 5.724], [3.822, 4.112, 10.031], [2.364, 9.515, 6.249], [7.235, 5.285, 6.378], [4.385, 6.78, 12.968], [2.417, 3.331, 10.417], [1.937, 6.912, 12.06], [9.202, 3.51, 11.111], [7.42, 5.722, 11.956], [4.112, 3.984, 8.44], [5.928, 7.349, 8.388], [10.37, 1.303, 6.04], [6.884, 5.785, 10.411], [10.491, 2.81, 11.863], [1.483, 3.366, 7.732], [7.68, 7.224, 12.386], [1.744, 9.434, 11.526], [9.033, 2.483, 15.088], [3.609, 5.629, 10.581], [8.346, 4.826, 5.261], [3.816, 2.186, 14.904], [3.45, 5.301, 21.928], [10.449, 0.05, 21.925], [8.653, 1.366, 20.09], [6.949, 7.828, 21.738], [0.3, 0.293, 13.85], [10.172, 7.978, 12.239], [3.502, 8.034, 19.591], [5.191, 6.612, 20.087], [1.797, 6.611, 20.026], [5.234, 3.875, 19.958], [10.45, 3.827, 23.314], [9.602, 1.989, 17.84], [8.698, 2.533, 23.685], [0.498, 4.114, 18.486], [1.7, 1.164, 22.208], [6.926, 6.586, 18.134], [5.199, 7.786, 23.694], [3.45, 3.826, 23.311], [8.638, 3.956, 19.746], [5.201, 1.163, 22.208], [1.332, 1.618, 16.719], [1.817, 9.177, 19.704], [8.636, 9.198, 19.719], [3.448, 2.574, 21.724], [8.635, 0.175, 18.233], [3.629, 1.313, 18.066], [1.704, 4.973, 23.745], [3.45, 0.048, 21.922], [8.7, 6.419, 22.225], [1.699, 2.533, 23.679], [1.693, 4.959, 16.196], [1.739, 5.651, 18.129], [8.7, 10.23, 23.742], [10.45, 5.303, 21.932], [7.002, 7.997, 19.603], [10.449, 9.083, 23.32], [1.923, 10.481, 17.879], [6.756, 4.127, 17.957], [5.2, 2.532, 23.68], [10.442, 2.578, 21.727], [8.631, 5.433, 18.347], [5.2, 4.972, 23.744], [10.48, 8.198, 19.592], [10.441, 7.83, 21.739], [8.697, 7.787, 23.7], [6.861, 1.33, 18.092], [6.948, 2.576, 21.725], [5.306, 9.162, 19.803], [8.699, 1.166, 22.21], [6.929, 2.757, 19.544], [5.202, 6.415, 22.222], [6.951, 3.825, 23.313], [5.212, 1.351, 20.053], [3.63, 9.282, 17.972], [1.648, 1.72, 19.929], [5.241, 0.037, 18.267], [3.45, 9.081, 23.317], [6.952, 5.301, 21.93], [1.701, 10.228, 23.739], [10.269, 2.652, 19.617], [5.199, 10.228, 23.74], [1.697, 7.787, 23.692], [8.702, 4.974, 23.746], [5.155, 5.308, 18.539], [3.551, 2.593, 19.601], [6.95, 9.081, 23.32], [3.292, 4.222, 18.442], [1.7, 6.416, 22.222], [6.951, 0.048, 21.925], [3.448, 7.826, 21.737], [8.704, 6.703, 20.089], [7.289, 3.971, 15.614], [6.984, 9.14, 15.641], [0.001, 9.818, 18.206], [3.69, 8.244, 15.948], [0.004, 3.276, 16.306], [0.692, 7.767, 9.82], [6.948, 9.222, 17.763], [8.773, 4.823, 11.953], [8.604, 8.831, 14.202], [2.064, 9.818, 16.009], [3.576, 6.693, 17.969], [9.17, 4.78, 16.573], [2.913, 4.06, 14.847], [4.71, 5.186, 15.155], [1.873, 0.921, 14.843], [6.027, 7.461, 14.919], [10.447, 6.795, 18.125], [5.283, 10.248, 15.965], [6.976, 0.198, 14.175], [5.09, 0.845, 14.128], [8.983, 0.658, 14.438]]}, "structure_after_r2SCAN": {"cell_angstrom": [10.5, 10.5, 29.0], "elements": "O Si Si Si O O O Si O O O Si Si O Si O Si Si Si O Si O O Si O O O Si Si O O O O O Si O O Si O O Si O O O O Si O O Si O O O O Si O Si O O O Si Si O O Si O O O O O O O O O O O O O O O Hf O O O Hf O O O Hf O O Hf O Hf O O O O Hf O O O Hf O O Hf O O Hf Hf Hf O O O Hf O Hf O O O O O Hf Hf Hf Hf O O O Hf Hf O O Hf O O O Hf Hf Hf O Hf O O O Na Zr O Na Zr O O O O O O O Zr O Zr O O O O Zr Zr", "tags": "001111000001101110010001101001100011101001111100110101001111100011011110122121111112121212212111211222211221211221212212121221111222122211212221111111111111111111111", "positions_angstrom": [[3.377, 3.662, 5.932], [4.443, 4.417, 6.915], [7.228, 6.651, 9.062], [2.954, 10.394, 11.932], [6.54, 5.191, 13.18], [2.968, 4.685, 12.925], [4.053, 10.207, 8.38], [3.452, 9.07, 7.377], [10.32, 10.194, 5.745], [0.429, 7.787, 7.028], [9.6, 4.135, 7.243], [5.515, 6.168, 14.068], [5.085, 10.483, 9.621], [0.727, 4.237, 5.288], [6.155, 2.374, 10.982], [4.203, 10.2, 10.947], [1.066, 8.016, 11.359], [1.226, 7.245, 8.377], [0.24, 4.218, 8.362], [5.795, 1.707, 12.395], [5.361, 7.169, 6.86], [0.87, 9.965, 8.2], [9.397, 2.346, 5.254], [8.772, 8.376, 12.647], [0.813, 1.321, 9.947], [4.699, 8.564, 6.473], [7.796, 2.68, 10.912], [9.644, 3.925, 5.656], [10.428, 0.563, 8.875], [1.348, 2.911, 14.515], [9.042, 10.409, 9.378], [4.219, 6.012, 6.793], [7.773, 5.666, 7.887], [6.551, 6.678, 5.868], [1.392, 2.299, 11.091], [5.669, 1.489, 9.691], [9.936, 3.855, 9.693], [0.819, 9.331, 6.7], [8.287, 9.563, 11.627], [2.749, 7.837, 8.215], [1.814, 3.294, 6.134], [8.258, 7.845, 9.489], [2.359, 1.415, 12.057], [3.527, 10.198, 13.453], [5.164, 3.646, 10.832], [3.324, 6.01, 12.093], [6.019, 4.172, 6.523], [0.948, 5.666, 8.473], [8.002, 9.368, 10.031], [6.447, 9.618, 9.68], [9.992, 1.498, 7.622], [8.75, 10.354, 16.122], [1.41, 1.772, 5.724], [3.834, 4.118, 10.028], [2.364, 9.515, 6.249], [7.235, 5.285, 6.378], [4.497, 6.782, 12.929], [2.414, 3.363, 10.404], [2.06, 6.976, 12.038], [9.224, 3.49, 11.098], [7.47, 5.706, 11.932], [4.112, 3.984, 8.44], [5.928, 7.349, 8.388], [10.37, 1.303, 6.04], [6.904, 5.774, 10.399], [10.505, 2.78, 11.846], [1.483, 3.366, 7.732], [7.731, 7.208, 12.353], [1.75, 9.469, 11.467], [9.146, 2.472, 14.972], [3.669, 5.65, 10.543], [8.346, 4.826, 5.261], [3.925, 2.151, 14.83], [3.593, 5.254, 21.799], [10.591, 0.003, 21.796], [8.797, 1.34, 19.963], [7.091, 7.781, 21.609], [0.4, 0.262, 13.798], [10.24, 7.92, 12.231], [3.633, 8.006, 19.482], [5.329, 6.574, 19.95], [1.939, 6.569, 19.907], [5.374, 3.851, 19.809], [10.592, 3.78, 23.185], [9.72, 1.99, 17.719], [8.84, 2.486, 23.556], [0.641, 4.103, 18.386], [1.842, 1.117, 22.079], [7.067, 6.585, 17.993], [5.341, 7.739, 23.564], [3.593, 3.779, 23.182], [8.779, 3.932, 19.625], [5.344, 1.116, 22.079], [1.467, 1.631, 16.653], [1.94, 9.144, 19.618], [8.764, 9.172, 19.622], [3.59, 2.528, 21.595], [8.767, 0.157, 18.139], [3.786, 1.324, 17.94], [1.846, 4.926, 23.616], [3.592, 0.001, 21.793], [8.842, 6.372, 22.096], [1.841, 2.486, 23.55], [1.794, 4.933, 16.086], [1.869, 5.645, 18.004], [8.842, 10.183, 23.613], [10.593, 5.256, 21.803], [7.132, 7.972, 19.487], [10.591, 9.036, 23.191], [2.05, 10.494, 17.834], [6.908, 4.121, 17.836], [5.342, 2.485, 23.551], [10.584, 2.532, 21.598], [8.761, 5.418, 18.229], [5.342, 4.925, 23.614], [10.604, 8.176, 19.479], [10.583, 7.783, 21.61], [8.839, 7.74, 23.571], [6.991, 1.322, 17.976], [7.091, 2.529, 21.596], [5.443, 9.13, 19.712], [8.841, 1.119, 22.081], [7.073, 2.743, 19.418], [5.344, 6.368, 22.092], [7.093, 3.778, 23.184], [5.346, 1.328, 19.934], [3.75, 9.294, 17.906], [1.789, 1.665, 19.777], [5.372, 0.024, 18.186], [3.592, 9.034, 23.188], [7.094, 5.254, 21.801], [1.843, 10.182, 23.61], [10.408, 2.634, 19.492], [5.341, 10.181, 23.611], [1.839, 7.74, 23.563], [8.844, 4.927, 23.617], [5.284, 5.287, 18.399], [3.691, 2.58, 19.472], [7.092, 9.034, 23.19], [3.417, 4.215, 18.328], [1.842, 6.369, 22.093], [7.093, 0.001, 21.796], [3.59, 7.779, 21.608], [8.843, 6.671, 19.959], [7.431, 3.943, 15.522], [7.111, 9.112, 15.582], [0.128, 9.812, 18.117], [3.776, 8.239, 15.882], [0.119, 3.268, 16.208], [0.699, 7.762, 9.818], [7.08, 9.222, 17.686], [8.821, 4.813, 11.928], [8.702, 8.787, 14.176], [2.158, 9.805, 15.972], [3.705, 6.69, 17.836], [9.313, 4.786, 16.452], [3.016, 4.023, 14.776], [4.796, 5.169, 15.127], [1.97, 0.888, 14.797], [6.138, 7.43, 14.874], [10.586, 6.788, 18.005], [5.388, 10.208, 15.888], [7.07, 0.153, 14.09], [5.17, 0.783, 14.078], [9.072, 0.65, 14.34]]}, "run_times": ["melt and quench of 2 cells with the learned potential PET-MAD, 64 runs (165 atoms): 2,110 to 6,546 s each on 4 vCPUs (AMD EPYC, Intel Xeon).", "r²SCAN relaxation, 128 runs (165 atoms): 109 to 1,124 s each on 16 vCPUs (AMD EPYC, Intel Xeon).", "HSE06 single point, 4 runs (165 atoms): 453 to 757 s each on 16 vCPUs (AMD EPYC)."]}